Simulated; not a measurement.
{"formula": "YAg", "space_group": "Cmcm", "property": "relaxed structure and formation energy", "method": {"name": "r²SCAN", "program": "dft", "known_error": "On alloys and other crystals with few anions or none in our tests, it missed measured formation enthalpies by 0.05 eV per atom and volumes by 1.5% on average. Its competing phases and elements may have used any of our builds. Put on one zero, their energies agreed within 0.13 meV per atom in nine of ten, but about one magnetic run in fifty ended in another state."}, "notes": ["A learned potential took the relaxation's first steps, and DFT finished it. No distortion of lower symmetry was looked for, except any that an order of spins or orbitals brings, so the crystal may be unstable against one.", "The hull is built from a list of measured and predicted phases of these elements, in the same method. Most of those were relaxed by a learned potential and then loosely by DFT, which in a few left the potential's cell as it was.", "In our tests the cohesive energies of 22 transition metals missed by 0.4 eV per atom on average, and a compound carries its elements' errors in proportion.", "The states at the Fermi level are averaged over about 0.1 eV.", "The formation energy is relative to hcp Y (ferromagnetic in r²SCAN, unlike the real metal; the moments lower that metal by about 40 meV per Y atom) and fcc Ag."], "caution": "Some of these results are doubtful; see the notes after them.", "structure": {"cell": {"a": 3.734, "b": 11.013, "c": 4.792}, "sites": [["Y", "4c", 0, 0.1411, 0.25], ["Ag", "4c", 0, 0.4203, 0.25]], "relaxed_in": "r²SCAN", "before_relaxation": {"source": "a calculated one from the Alexandria database", "space_group": "Cmcm", "cell": {"a": 3.722, "b": 11.122, "c": 4.825}, "sites": [["Y", "4c", 0, 0.1428, 0.25], ["Ag", "4c", 0, 0.4199, 0.25]]}}, "values": {"formation_energy_eV_per_atom": -0.298, "energy_above_hull_meV_per_atom": 25, "cohesive_energy_eV_per_atom": 3.79, "band_gap_eV": 0.0, "states_at_fermi_level_per_eV_per_atom": 0.88, "unenhanced_sommerfeld_coefficient_mJ_per_K2_per_mol_of_atoms": 2.08, "density_g_per_cm3": 6.63, "volume_Å3_per_atom": 24.63, "magnetic_order": "none", "dimensions_of_bonding": 3, "is_polar": false, "nearest_neighbours_Å": {"Ag–Ag": 2.97, "Y–Ag": 3.07}, "neighbours": {"Y": "7 Ag (3 at 3.07 and 4 at 3.11 Å) and 2 Y at 3.73 Å", "Ag": "2 Ag at 2.97 Å and 7 Y (3 at 3.07 and 4 at 3.11 Å)"}, "lowest_mixture_of_other_formulas": [{"formula": "Y7Ag10", "space_group": "Cmce", "share_of_atoms": 0.654, "formation_energy_eV_per_atom": -0.311, "structure_is_by_analogy": true}, {"formula": "Y2Ag", "space_group": "Pnma", "share_of_atoms": 0.346, "formation_energy_eV_per_atom": -0.221, "structure_is_by_analogy": true}], "energy_above_that_mixture_meV_per_atom": -18}, "measured": ["Measured on AgY (B2 (CsCl type), Pm-3m): band gap 0 eV (a metal, no gap).", "Measured on AgY (Pm-3m): formation enthalpy -53.6 kJ/mol.", "Measured on AgY (Pm-3m): formation enthalpy -53.6 kJ/mol, or -0.278 eV/atom.", "Measured on YAg (Pm-3m): volume 23.70 Å³/atom (diffraction).", "Measured on YAg (Pm-3m): volume 23.52 Å³/atom (diffraction)."], "notes_on_the_results": {"notes": ["In a separate calculation of its elastic constants at 0 K, a strain lowered the structure's energy, so it came out mechanically unstable. These values are for it undistorted.", "The crystal lies 25 meV per atom above another structure of this formula, a measured one (COD 1509564) in space group Pm-3m. That structure has a formation energy of −0.323 eV per atom and 23.8 Å³ per atom, and is listed with 2 atoms in its primitive cell. On its own mesh of k-points, that structure's gap is zero in r²SCAN.", "The relaxed crystal is itself among the listed phases, one built by analogy with a form of YAu.", "No lower state came from starting with parallel or opposed spins."]}, "run_times": {"relaxation_and_ground_state": ["The learned potential PET-MAD, first guess at the structure, which DFT may not use (4 atoms): 15 s on 4 vCPUs (AMD EPYC).", "r²SCAN single point, 9 runs: from 6 s (4 atoms, 384 k-points, light settings) to 35 s (8 atoms, 160 k-points, spin-polarised, light settings) on 4 vCPUs (Intel Xeon), summing to 2.4 min.", "r²SCAN single point, 2 runs (8 atoms, 192 k-points, spin-polarised, light settings): 9 to 12 s each on 16 vCPUs (Intel Xeon).", "r²SCAN relaxation (4 atoms, 420 k-points, 6 steps): 21 s on 4 vCPUs (Intel Xeon).", "r²SCAN relaxation (4 atoms, 2,160 k-points, 6 steps): 22 s on 16 vCPUs (Intel Xeon).", "r²SCAN single point with band energies (4 atoms, 432 k-points, bands at 361 k-points): 18 s on 4 vCPUs (Intel Xeon).", "Together these used 25 vCPU-minutes."]}}